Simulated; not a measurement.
{"formula": "LaRhAuSi2", "space_group": "I-4m2", "property": "optical response and colour of a metal", "method": {"name": "r²SCAN", "program": "dft", "known_error": "In our tests on 21 metals, its reflectance near 633 nm missed the measured one by 4 percentage points in the median, but by 19 to 28 in copper, TiN and AuAl₂, and in an earlier test by 38 in VN."}, "notes": ["The spectrum is that of independent particles, without local fields or spin–orbit coupling. The free electrons' damping isn't calculated, but taken as 0.1 eV. The transitions between bands are smeared by 0.1 eV, and their lifetimes, which would smooth peaks and dips, are left out.", "A reflectance is a flat surface's at normal incidence, and the colour is that of its mirror reflection in daylight. They and ε are means over polarisations. The film is free-standing and has that mean ε, and the sunlight is AM1.5G. The sphere is far smaller than the wavelength, and a value for a range is a mean over photon energy.", "r²SCAN puts the filled d bands of Au too high, so any transitions from them begin too low, in a true metal by some tenths of an eV. r²SCAN misplaces the f levels of La, so the transitions from or to them are unreliable.", "The lowest plasmon is taken as the first energy at which ε₁ rises through zero with an ε₂ under 2, or under 5 if that zero is sharp. The strongest peak of energy loss can lie far higher. Over 8 eV ε₁ often grazes zero, so the plasmon can be many eV wide, and another zero could have counted. Its energy hasn't been tested against measurement."], "structure": {"cell": {"a": 4.276, "c": 10.11}, "sites": [["La", "2a", 0, 0, 0], ["Rh", "2c", 0, 0.5, 0.25], ["Au", "2d", 0, 0.5, 0.75], ["Si", "4e", 0, 0, 0.3798]], "relaxed_in": "r²SCAN", "starting_structure": "a calculated one from the Open Quantum Materials Database"}, "values": {"unscreened_plasma_energy_of_free_electrons_eV": 4.6, "least_unscreened_plasma_energy_over_polarisations_eV": 4.04, "polarisation_of_plasmon_and_onset": "along c", "lowest_plasmon_eV": 14.82, "interband_onset_eV": null, "reflectance_percent": {"450 nm": 39, "550 nm": 44, "633 nm": 48, "650 nm": 49}, "permittivity_at_633_nm": {"ε1": 0.79, "ε2": 12}, "interband_ε2": {"0.5 eV": 56, "0.75 eV": 48, "1 eV": 26, "1.25 eV": 17, "1.5 eV": 14, "2 eV": 12, "3 eV": 8.6, "5 eV": 8.2}, "colour_CIELAB": {"L*": 73, "a*": 0, "b*": 5, "C*": 5}, "sunlight_absorbed_by_an_opaque_piece_percent": 44, "daylight_through_a_10_nm_film_percent": 34, "width_of_hyperbolic_range_eV": 0.0, "absorption_of_a_small_sphere_in_water_um2_per_um3": {"400 to 700 nm": 21, "700 to 1350 nm": 7.4}, "mean_interband_ε2_from_800_to_2500_nm": 31}, "ground_state": {"method": "r²SCAN", "program": "dft", "energy_above_hull_meV_per_atom": 99, "magnetic_order": "none"}, "notes_on_the_results": {"notes": ["The free electrons' plasma energy is 4.60 eV (4.0 across c and 5.5 along c). The plasmon is given for light polarised along c, where the crystal conducts best. That polarisation's ε₁ first rises through zero at 2.25 eV, but with an ε₂ of 6.8 that is too damped to count as a plasmon. The lowest zero that is sharp, or has little loss, is the plasmon at 14.82 eV.", "For light polarised along c, the ε₂ of the transitions between bands is already over 1 at 0.3 eV, the lowest energy that is looked at, so no onset is given. A clear window, in which it stays under 1 just above the plasmon, is looked for only where the plasmon lies under 5 eV.", "At 633 nm, by axis, ε is 3.5 + 14i across c and −4.6 + 6.7i along c. Depending on the polarisation, it reflects 44% across c and 55% along c, a contrast of 11 points.", "The absorption of a small sphere of it in water has no strong, clear peak between 0.5 and 5 eV. The sphere's plasmon needs ε₁ near −3.5 and a small ε₂.", "From 1.70 eV to 2.24 eV, ε₁ is negative for one polarisation and positive for another, and that is the widest of several such stretches. But to count as hyperbolic it has to be larger in size than ε₂ in both, and no such range is 0.05 eV wide. Within that stretch it comes nearest at 2.00 eV, where ε is 3.6 + 15i across c and −3.7 + 6.6i along c."]}, "run_times": {"this_property": ["r²SCAN single point with independent-particle optics (5 atoms, 600 k-points, 74 bands, k·p interpolation between the k-points): 42 s on 4 vCPUs (AMD EPYC)."]}}